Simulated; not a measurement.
{"formula": "La3AlS6", "space_group": "Cmc2_1", "property": "Raman spectrum", "method": {"name": "harmonic modes at Γ, from force constants by displacements in r²SCAN+rVV10, and Born charges and Raman tensors by perturbation theory in r²SCAN, with Placzek's formula for a powder's areas at 532 nm and 300 K, off resonance", "program": "The DFT code, with our own scripts for the modes, their symmetries and their areas", "known_error": "In our tests on 40 insulators, half of 110 measured Raman lines were met within 1.4%, and nine in ten within 7%; the line of largest area was the one that is measured strongest in 8 of 10 crystals (whose spectra we took from memory), and no efficiency was set against a measured one."}, "notes": ["Strongest means of largest area. Widths aren't calculated, and a narrow line may stand taller.", "Only a few kinds of bond are examined in naming a mode's motion, so it may also stretch others.", "Stability away from Γ wasn't calculated.", "The remaining notes are on the crystal's structure and ground state.", "The gap in r²SCAN+rVV10 is typically 20 to 30% too narrow, by our tests."], "caution": "Some of these results are doubtful; see the notes after them.", "structure": {"cell": {"a": 11.137, "b": 13.865, "c": 6.699}, "sites": [["La", "4a", 0, 0.1043, 0], ["La", "8b", 0.1857, 0.3983, 0.07], ["Al", "4a", 0, 0.3037, 0.6166], ["S", "4a", 0, 0.2841, 0.2827], ["S", "4a", 0, 0.4567, 0.744], ["S", "8b", 0.1596, 0.2391, 0.7747], ["S", "8b", 0.1606, 0.0219, 0.2862]], "relaxed_in": "r²SCAN+rVV10", "starting_structure": "a calculated one from the Open Quantum Materials Database"}, "values": {"lines_allowed_by_symmetry": 57, "strongest_line_cm-1": 237, "strongest_line_percent_of_area": 6, "strongest_line_efficiency_1e-9_per_cm_per_sr": 88, "total_efficiency_1e-9_per_cm_per_sr": 1400, "lines": [{"frequency_cm-1": 65, "symmetry": "A2", "area_percent_of_strongest": 15, "kinetic_energy_and_motion": "La 78%, S 18%"}, {"frequency_cm-1": 68, "symmetry": "B1", "area_percent_of_strongest": 44, "kinetic_energy_and_motion": "La 86%"}, {"frequency_cm-1": 69, "symmetry": "A1", "area_percent_of_strongest": 63, "kinetic_energy_and_motion": "La 80%, S 20%"}, {"frequency_cm-1": 79, "symmetry": "B2", "area_percent_of_strongest": 5, "kinetic_energy_and_motion": "La 86%"}, {"frequency_cm-1": 79, "symmetry": "A2", "area_percent_of_strongest": 11, "kinetic_energy_and_motion": "La 87%"}, {"frequency_cm-1": 81, "symmetry": "B1", "area_percent_of_strongest": 1, "kinetic_energy_and_motion": "La 87%"}, {"frequency_cm-1": 87, "symmetry": "A1", "area_percent_of_strongest": 24, "kinetic_energy_and_motion": "La 83%, S 16%"}, {"frequency_cm-1": 96, "symmetry": "B2", "area_percent_of_strongest": 10, "kinetic_energy_and_motion": "La 92%"}, {"frequency_cm-1": 98, "symmetry": "A2", "area_percent_of_strongest": 8, "kinetic_energy_and_motion": "La 80%"}, {"frequency_cm-1": 101, "symmetry": "A2", "area_percent_of_strongest": 4, "kinetic_energy_and_motion": "La 89%"}, {"frequency_cm-1": 108, "symmetry": "A1", "area_percent_of_strongest": 34, "kinetic_energy_and_motion": "La 74%"}, {"frequency_cm-1": 117, "symmetry": "B2", "area_percent_of_strongest": "<1", "kinetic_energy_and_motion": "La 69%, S 23%"}, {"frequency_cm-1": 125, "symmetry": "B1", "area_percent_of_strongest": 12, "kinetic_energy_and_motion": "S 47%, La 36%, Al 17%"}, {"frequency_cm-1": 126, "symmetry": "B2", "area_percent_of_strongest": 14, "kinetic_energy_and_motion": "La 64%, S 30%"}, {"frequency_cm-1": 130, "symmetry": "A1", "area_percent_of_strongest": 33, "kinetic_energy_and_motion": "S 70%, La 20%; shifts AlS₄ groups"}, {"frequency_cm-1": 138, "symmetry": "A2", "area_percent_of_strongest": 3, "kinetic_energy_and_motion": "S 58%, La 22%, Al 20%; shifts AlS₄ groups"}, {"frequency_cm-1": 145, "symmetry": "A1", "area_percent_of_strongest": 13, "kinetic_energy_and_motion": "La 61%, S 34%"}, {"frequency_cm-1": 151, "symmetry": "B2", "area_percent_of_strongest": 4, "kinetic_energy_and_motion": "S 53%, La 26%, Al 21%"}, {"frequency_cm-1": 155, "symmetry": "B1", "area_percent_of_strongest": 2, "kinetic_energy_and_motion": "La 58%, S 39%"}, {"frequency_cm-1": 162, "symmetry": "A2", "area_percent_of_strongest": 42, "kinetic_energy_and_motion": "S 91%; turns AlS₄ groups"}, {"frequency_cm-1": 164, "symmetry": "A1", "area_percent_of_strongest": 49, "kinetic_energy_and_motion": "S 62%, La 32%"}, {"frequency_cm-1": 169, "symmetry": "B1", "area_percent_of_strongest": 72, "kinetic_energy_and_motion": "S 86%; stretches La–S"}, {"frequency_cm-1": 177, "symmetry": "B2", "area_percent_of_strongest": "<1", "kinetic_energy_and_motion": "La 53%, S 42%"}, {"frequency_cm-1": 178, "symmetry": "A1", "area_percent_of_strongest": 7, "kinetic_energy_and_motion": "S 73%, La 19%; stretches La–S"}, {"frequency_cm-1": 179, "symmetry": "A2", "area_percent_of_strongest": 4, "kinetic_energy_and_motion": "S 93%; turns AlS₄ groups"}, {"frequency_cm-1": 185, "symmetry": "B1", "area_percent_of_strongest": 81, "kinetic_energy_and_motion": "S 84%, La 16%; stretches La–S"}, {"frequency_cm-1": 190, "symmetry": "A1", "area_percent_of_strongest": 13, "kinetic_energy_and_motion": "S 77%, La 18%; stretches La–S"}, {"frequency_cm-1": 190, "symmetry": "B1", "area_percent_of_strongest": 17, "kinetic_energy_and_motion": "S 97%; stretches La–S"}, {"frequency_cm-1": 198, "symmetry": "B2", "area_percent_of_strongest": 54, "kinetic_energy_and_motion": "S 86%; stretches La–S"}, {"frequency_cm-1": 202, "symmetry": "B1", "area_percent_of_strongest": 82, "kinetic_energy_and_motion": "S 83%, La 17%; stretches La–S"}, {"frequency_cm-1": 202, "symmetry": "A2", "area_percent_of_strongest": 5, "kinetic_energy_and_motion": "S 84%, La 16%; stretches La–S"}, {"frequency_cm-1": 203, "symmetry": "A1", "area_percent_of_strongest": 65, "kinetic_energy_and_motion": "S 81%, La 18%; stretches La–S"}, {"frequency_cm-1": 204, "symmetry": "B2", "area_percent_of_strongest": 48, "kinetic_energy_and_motion": "S 88%; stretches La–S"}, {"frequency_cm-1": 210, "symmetry": "B1", "area_percent_of_strongest": 68, "kinetic_energy_and_motion": "S 91%; bends AlS₄ groups"}, {"frequency_cm-1": 212, "symmetry": "A2", "area_percent_of_strongest": 13, "kinetic_energy_and_motion": "S 97%; stretches La–S"}, {"frequency_cm-1": 215, "symmetry": "A1", "area_percent_of_strongest": 27, "kinetic_energy_and_motion": "S 84%; stretches La–S"}, {"frequency_cm-1": 219, "symmetry": "B2", "area_percent_of_strongest": 30, "kinetic_energy_and_motion": "S 83%; bends AlS₄ groups"}, {"frequency_cm-1": 220, "symmetry": "A2", "area_percent_of_strongest": 25, "kinetic_energy_and_motion": "S 94%; stretches La–S"}, {"frequency_cm-1": 225, "symmetry": "A1", "area_percent_of_strongest": 48, "kinetic_energy_and_motion": "S 88%; bends AlS₄ groups"}, {"frequency_cm-1": 237, "symmetry": "B2", "area_percent_of_strongest": 100, "kinetic_energy_and_motion": "S 94%; stretches La–S"}, {"frequency_cm-1": 241, "symmetry": "B1", "area_percent_of_strongest": 47, "kinetic_energy_and_motion": "S 87%; stretches La–S"}, {"frequency_cm-1": 244, "symmetry": "A2", "area_percent_of_strongest": 38, "kinetic_energy_and_motion": "S 90%; bends AlS₄ groups"}, {"frequency_cm-1": 251, "symmetry": "B2", "area_percent_of_strongest": 21, "kinetic_energy_and_motion": "S 91%"}, {"frequency_cm-1": 261, "symmetry": "A1", "area_percent_of_strongest": 9, "kinetic_energy_and_motion": "S 86%; bends AlS₄ groups"}, {"frequency_cm-1": 279, "symmetry": "B2", "area_percent_of_strongest": 16, "kinetic_energy_and_motion": "S 92%; bends AlS₄ groups"}, {"frequency_cm-1": 285, "symmetry": "B1", "area_percent_of_strongest": 6, "kinetic_energy_and_motion": "S 91%; stretches La–S"}, {"frequency_cm-1": 303, "symmetry": "A1", "area_percent_of_strongest": 17, "kinetic_energy_and_motion": "S 93%; stretches La–S"}, {"frequency_cm-1": 308, "symmetry": "A2", "area_percent_of_strongest": 97, "kinetic_energy_and_motion": "S 96%; stretches La–S"}, {"frequency_cm-1": 320, "symmetry": "B2", "area_percent_of_strongest": 11, "kinetic_energy_and_motion": "S 96%; stretches La–S"}, {"frequency_cm-1": 342, "symmetry": "A1", "area_percent_of_strongest": 87, "kinetic_energy_and_motion": "S 97%; stretches Al–S symmetrically"}, {"frequency_cm-1": 343, "symmetry": "B2", "area_percent_of_strongest": 9, "kinetic_energy_and_motion": "S 96%; stretches Al–S symmetrically"}, {"frequency_cm-1": 398, "symmetry": "B2", "area_percent_of_strongest": 14, "kinetic_energy_and_motion": "Al 58%, S 41%; stretches Al–S antisymmetrically"}, {"frequency_cm-1": 411, "symmetry": "A1", "area_percent_of_strongest": 4, "kinetic_energy_and_motion": "Al 60%, S 39%; stretches Al–S antisymmetrically"}, {"frequency_cm-1": 418, "symmetry": "B1", "area_percent_of_strongest": 5, "kinetic_energy_and_motion": "Al 59%, S 41%; stretches Al–S antisymmetrically"}, {"frequency_cm-1": 432, "symmetry": "A2", "area_percent_of_strongest": 9, "kinetic_energy_and_motion": "Al 60%, S 40%; stretches Al–S antisymmetrically"}, {"frequency_cm-1": 438, "symmetry": "A1", "area_percent_of_strongest": 5, "kinetic_energy_and_motion": "Al 65%, S 35%; stretches Al–S antisymmetrically"}, {"frequency_cm-1": 448, "symmetry": "B2", "area_percent_of_strongest": 2, "kinetic_energy_and_motion": "Al 65%, S 34%; stretches Al–S antisymmetrically"}], "optical_modes_by_where_symmetry_allows_them": {"Raman": "13A2", "Raman and infrared": "16A1 + 12B1 + 16B2"}, "mean_electronic_permittivity": 5.54}, "ground_state": {"method": "r²SCAN+rVV10", "program": "dft", "energy_above_hull_meV_per_atom": 18, "magnetic_order": "none"}, "notes_on_the_results": {"notes": ["The line at 308 cm⁻¹ is 97% as strong as the strongest, so a small error could make them change places.", "In the vibration at 237 cm⁻¹, with the largest move of an atom taken as 0.1 Å, the first-order changes of length include −0.09 to +0.09 Å for La–S (2.79 to 3.13 Å long, and changing most at 2.82).", "For the three strongest lines, the sites with at least 15% of the kinetic energy are: S4 (87%) in the B2 line at 237 cm⁻¹; S4 (95%) in the A2 line at 308 cm⁻¹; S3 (40%), S1 (32%) and S2 (26%) in the A1 line at 342 cm⁻¹. An element's sites are numbered in the structure's order.", "With a least direct gap of only 2.51 eV in r²SCAN+rVV10, the Raman strengths are rough, and in our test a gap of 1.2 eV gave ZnO the wrong strongest line. They grow fast as a gap narrows, so any error in the gap shows in them, and a laser of 2.33 eV that is near the real gap, or above it, gives other strengths, by resonance.", "Polar modes are given at their transverse frequencies, with only the Raman area that is scattered within about 15 cm⁻¹ of those. Their longitudinal and oblique waves scatter at other frequencies, up to 467 cm⁻¹, and are left out of the lines, the total and the shares."]}, "run_times": {"this_property": ["r²SCAN+rVV10 finite-difference Γ-point phonons with their ground state (20 atoms, 32 k-points): 3.1 min on 16 vCPUs (AMD EPYC).", "r²SCAN DFPT permittivity and Born charges with their ground state (20 atoms, 32 k-points, further k-points of its own for the field's response): 90 s on 4 vCPUs (Intel Xeon 6975P-C).", "r²SCAN DFPT Raman tensors and χ⁽²⁾ with their ground state (20 atoms, 36 k-points, further k-points of its own for the field's response): 2.3 min on 16 vCPUs (AMD EPYC).", "Together these used 93 vCPU-minutes."]}}